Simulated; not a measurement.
{"formula": "Ni5AuSe8", "space_group": "F-43m", "property": "Mössbauer parameters", "of": {"nucleus": "197Au"}, "method": {"name": "r²SCAN", "program": "dft", "known_error": "In our tests on ten salts, and no alloy, its splittings missed the measured ones by 0.4 mm/s on average, and by as much where they were small."}, "notes": ["The parameters are for atoms at rest. They are calculated with harder PAW data than usual. Velocities are for the γ ray of 77.3 keV.", "The hyperfine field rests on the calculated magnetic order, leaves out its orbital and dipolar parts, which can be as large, and isn't given as a value. It has hardly been tested at this nucleus, and may be several times off.", "The values leave out spin–orbit coupling.", "The remaining notes are on the crystal's structure and ground state.", "Without a U, r²SCAN can turn an insulating sulfide or selenide with moments into a metal, as r²SCAN did GaV₄S₈ in our tests, though most such metals had no gap in HSE06 either.", "r²SCAN can give a metal moments that are too large, or that the real one lacks, and can choose the wrong order."], "structure": {"cell": {"a": 10.157}, "sites": [["Ni", "4a", 0, 0, 0], ["Ni", "16e", 0.6258, 0.6258, 0.6258], ["Au", "4c", 0.25, 0.25, 0.25], ["Se", "16e", 0.3908, 0.3908, 0.3908], ["Se", "16e", 0.8663, 0.8663, 0.8663]], "relaxed_in": "r²SCAN", "starting_structure": "a calculated one from the Alexandria database"}, "values": {"sites": {"Au": {"isomer_shift_mm_per_s": null, "quadrupole_splitting_mm_per_s": 0, "contact_hyperfine_field_T": null}}}, "ground_state": {"method": "r²SCAN", "program": "dft", "energy_above_hull_meV_per_atom": 35, "magnetic_order": "ferrimagnetic"}, "notes_on_the_results": {"notes": ["At Au the isomer shift comes out as +0.90 mm/s.", "At Au the calculation gives a contact hyperfine field of +115.1 T, counted as positive along the crystal's net spin moment.", "By Löwdin's projections, Au's d orbitals hold 9.60 electrons. These counts move charge from anions to cations, so they compare only between sites with like neighbours, and to about 0.03 electron.", "The isomer shift is against a source in Pt, from the density at the nucleus by a straight line that is fitted to the measured shifts of 12 sites. It misses those by nearly a fifth of their range, so the shift isn't given as a value."]}, "run_times": {"this_property": ["r²SCAN single point with electric field gradients (14 atoms, 9×9×9 k-mesh, spin-polarised, 800 eV cutoff): 3.3 min on 16 vCPUs (AMD EPYC).", "r²SCAN single point with electric field gradients (14 atoms, 7×7×7 k-mesh, spin-polarised, 800 eV cutoff): 3.7 min on 4 vCPUs (AMD EPYC).", "r²SCAN single point (14 atoms, 7×7×7 k-mesh, spin-polarised): 1.7 min on 4 vCPUs (AMD EPYC).", "Together these used 74 vCPU-minutes."]}}